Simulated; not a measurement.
{"material": "amorphous SiO₂/largely crystalline HfO₂ with an oxide layer of 75% P and 25% Ta", "family": "dipole layers between amorphous silica and largely crystalline hafnia", "design": {"dopant": "Ta", "codopant": "P", "share": 75}, "added_cations_1e14_per_cm2": {"P": 5.44, "Ta": 1.81}, "method": "Learned potentials made this structure. NEP89 quenched the two films, and PET-MAD relaxed them, and then, with every mass set to 25 u, melted the middle of the stack at 5000 K, held it at 3200 K for 4.5 ps, cooled it to 1400 K in 9 ps and then to 100 K, and relaxed it. r²SCAN at 500 eV (PAW, Γ point, dipole correction) then relaxed it for up to 12 steps, towards 0.12 eV/Å. Atoms tagged 0 stayed where the potentials put them, and those tagged 2 moved as one body. The undoped stacks' and crystalline oxides' values were calculated beforehand in the DFT code, with the same PAW files. A threshold shift is the vacuum step of a blank, which is the same stack with a layer of HfO₂, less this stack's. In trials with P alone, no chain of bonds joined the silica to the hafnia in 3 of 16 cells. The shift of such a cell is that of two separate faces with the oxide between them, and not of a bonded gate stack.", "check_against_measurements": "This method missed its check: for six elements, differences between mean shifts were 0.32 V off, where 0.25 was allowed and predicting no change gives 0.44. That supports a large change's direction, and not its size. The other quantities are unchecked.", "limits": "There is no silicon channel, gate metal or fixed charge, and the layer was put at the interface by hand. The potentials have no explicit long-range electrostatics. PET-MAD's energies favour large dipoles more than r²SCAN's do, so it probably exaggerates differences between layers. The slab's free faces can set its gap. The melt's height is fixed by an assumed volume for each oxide, which the added thickness mostly repeats.", "note": "This is one small glass. Its step scatters from glass to glass by 0.6 to 1.2 V, depending on the layer, so only the mean of many is a prediction. A state's shares are as the DFT code divides it among the atoms, and another division would give other shares.", "zero_of_the_shifts": "The blank only adds HfO₂ to HfO₂, which should shift nothing, yet its vacuum step lies 0.26 ± 0.05 V from that of the stack with no layer, for an unknown cause. So the zero of these shifts is unsure by about that much, and those from the blank were mostly more negative than the measured ones.", "r2SCAN": {"vacuum_step_hafnia_less_silica_eV": -1.923, "slab_gap_eV": 3.089, "highest_filled_state_shares": {"O": 0.93, "Si": 0.0, "Hf": 0.01, "Ta": 0.0, "P": 0.05}, "lowest_empty_state_shares": {"O": 0.37, "Si": 0.0, "Hf": 0.13, "Ta": 0.48, "P": 0.02}, "threshold_shift_V": 0.065, "largest_force_left_eV_per_angstrom": 0.189, "dopants": {"P": {"effective_coordination_number": 3.85, "oxygen_bond_angstrom": 1.538, "share_of_its_oxygens_on_Si": 0.1, "share_of_its_oxygens_on_Hf": 0.43}, "Ta": {"effective_coordination_number": 4.99, "oxygen_bond_angstrom": 1.948, "share_of_its_oxygens_on_Si": 0.0, "share_of_its_oxygens_on_Hf": 0.64}}, "Si_O_Si_bridges": 47, "oxygens_on_one_Si": 2, "O_O_bonds": 0}, "structure_from_the_learned_potentials": {"cell_angstrom": [10.5, 10.5, 30.0], "elements": "O O Si O Si O O O O O Si Si O O O O O O O Si O O Si O O O O O Si O O O O Si O Si O Si O O Si O O O Si O O O Si O Si Si Si Si Si O O O O O O O O O Si Si Si Si O Si O Si Hf O O O Hf Hf O O O O O O Hf Hf O O O O O O O O O O O O O O O Hf Hf O O Hf Hf O O Hf Hf O O O Hf O O Hf Hf Hf O Hf O O O O O Hf O O Hf Hf O Hf O O O O Hf Hf O O Hf Hf O O O O Ta Ta P O O P O O O P O O O O O P P P O O O O O O", "tags": "0001001101111000001110110011010100000101011001001011111111001111100000001122122121212221211112212222221121111222212211221121211222112111121211121111111111111111111111111111", "positions_angstrom": [[3.497, 2.172, 6.13], [4.709, 10.22, 8.458], [0.591, 2.062, 8.492], [7.473, 2.588, 9.186], [2.102, 1.363, 6.141], [1.678, 7.81, 5.033], [0.659, 2.135, 10.101], [3.307, 3.621, 11.094], [9.574, 1.588, 8.149], [8.625, 0.44, 10.321], [7.031, 4.069, 9.607], [9.587, 5.22, 11.201], [5.84, 4.073, 10.699], [1.025, 2.388, 5.475], [9.637, 4.157, 6.224], [4.038, 8.484, 5.685], [7.383, 0.137, 8.1], [5.687, 0.768, 6.291], [4.819, 8.365, 10.526], [4.47, 4.7, 11.254], [10.413, 5.972, 10.011], [10.448, 8.305, 8.766], [4.631, 1.007, 9.435], [6.849, 7.766, 12.119], [1.365, 6.654, 7.413], [8.922, 6.267, 7.844], [8.379, 7.68, 10.078], [2.35, 7.855, 9.682], [2.509, 8.99, 5.791], [8.964, 9.251, 12.234], [2.26, 10.498, 5.265], [3.301, 1.14, 10.345], [4.19, 7.248, 8.061], [8.236, 1.189, 8.968], [9.948, 6.637, 5.498], [6.011, 10.142, 7.432], [7.526, 5.428, 5.804], [3.893, 7.374, 9.649], [5.747, 3.474, 6.205], [5.257, 9.85, 12.629], [4.978, 2.168, 6.745], [9.177, 6.45, 12.227], [10.374, 3.956, 11.858], [4.911, 2.234, 8.388], [9.001, 5.64, 6.352], [6.306, 6.125, 14.35], [5.216, 6.1, 6.165], [1.629, 1.094, 7.689], [0.397, 2.407, 11.684], [0.963, 3.523, 7.852], [5.375, 8.371, 12.048], [9.519, 7.032, 9.13], [5.765, 0.798, 12.146], [3.242, 2.118, 11.669], [8.396, 7.803, 11.707], [4.05, 5.95, 10.362], [4.477, 7.44, 13.029], [1.815, 2.052, 12.413], [6.573, 4.87, 8.258], [2.074, 9.091, 7.343], [7.315, 0.926, 12.601], [5.832, 0.885, 10.515], [9.868, 1.358, 12.366], [4.568, 1.822, 12.584], [8.69, 0.342, 11.924], [6.244, 4.941, 6.651], [4.938, 7.596, 6.693], [1.471, 7.997, 8.339], [6.199, 8.6, 6.965], [1.042, 6.544, 5.814], [1.518, 5.007, 5.53], [0.704, 3.779, 6.25], [9.854, 9.211, 20.804], [4.618, 2.519, 20.866], [6.307, 6.499, 23.152], [9.807, 3.976, 22.962], [6.345, 3.906, 20.876], [8.056, 5.384, 23.444], [8.052, 9.263, 24.898], [8.002, 8.46, 19.604], [6.306, 3.974, 22.96], [8.033, 5.049, 21.406], [2.806, 6.498, 23.154], [6.42, 5.243, 19.286], [4.556, 5.384, 23.444], [1.055, 0.136, 23.43], [8.059, 6.824, 24.964], [7.786, 2.471, 21.171], [9.805, 1.255, 23.144], [4.148, 6.116, 17.42], [8.427, 6.727, 17.19], [10.209, 1.643, 15.866], [4.591, 5.096, 21.324], [4.554, 9.264, 24.902], [4.556, 6.823, 24.967], [1.064, 5.154, 21.135], [6.303, 9.227, 22.949], [4.554, 4.01, 24.913], [9.806, 6.501, 23.142], [4.554, 1.568, 24.959], [9.806, 9.23, 22.946], [6.307, 7.973, 24.535], [4.601, 6.338, 19.506], [4.56, 10.304, 21.234], [2.806, 9.224, 22.948], [8.118, 4.832, 17.944], [9.686, 4.01, 20.775], [9.492, 4.016, 16.492], [8.652, 3.231, 19.062], [1.055, 5.384, 23.443], [9.806, 7.972, 24.529], [1.057, 4.01, 24.915], [1.055, 1.567, 24.961], [2.805, 10.274, 19.438], [2.806, 7.973, 24.535], [2.805, 1.251, 23.143], [4.541, 5.013, 12.868], [4.505, 0.974, 19.416], [9.806, 2.717, 24.542], [6.305, 2.716, 24.54], [0.994, 2.663, 20.725], [1.218, 1.047, 19.467], [8.054, 4.01, 24.917], [5.945, 1.788, 15.965], [2.804, 3.974, 22.959], [2.786, 7.321, 19.503], [3.326, 4.665, 19.296], [4.554, 0.135, 23.428], [1.051, 6.823, 24.964], [6.305, 1.251, 23.146], [7.989, 1.305, 19.573], [2.873, 3.599, 20.903], [8.055, 1.568, 24.963], [2.817, 8.832, 20.881], [1.128, 10.363, 21.278], [5.862, 2.41, 18.479], [0.905, 7.884, 21.085], [1.054, 9.262, 24.901], [0.896, 6.527, 19.47], [8.055, 0.138, 23.429], [8.026, 10.185, 21.386], [4.736, 7.754, 21.052], [6.279, 9.095, 20.799], [2.806, 2.717, 24.538], [8.26, 4.701, 10.428], [1.464, 3.508, 15.859], [9.782, 0.475, 19.809], [4.222, 3.436, 16.848], [8.666, 8.401, 17.767], [2.528, 3.868, 17.647], [5.459, 9.026, 17.408], [10.319, 8.237, 18.799], [8.646, 0.857, 17.619], [0.148, 3.063, 16.507], [9.549, 9.536, 16.296], [6.36, 0.152, 19.521], [0.692, 0.258, 17.642], [9.898, 0.422, 16.87], [3.824, 6.176, 14.979], [0.675, 2.811, 17.967], [9.63, 5.488, 19.358], [2.873, 2.291, 18.92], [4.871, 8.16, 16.224], [4.945, 6.172, 13.851], [5.717, 2.856, 16.933], [3.665, 7.062, 16.32], [2.358, 7.697, 16.387], [1.469, 5.376, 17.854], [4.686, 10.296, 17.58], [5.426, 8.182, 18.719], [6.952, 9.163, 17.081], [6.659, 4.075, 16.827]]}, "structure_after_r2SCAN": {"cell_angstrom": [10.5, 10.5, 30.0], "elements": "O O Si O Si O O O O O Si Si O O O O O O O Si O O Si O O O O O Si O O O O Si O Si O Si O O Si O O O Si O O O Si O Si Si Si Si Si O O O O O O O O O Si Si Si Si O Si O Si Hf O O O Hf Hf O O O O O O Hf Hf O O O O O O O O O O O O O O O Hf Hf O O Hf Hf O O Hf Hf O O O Hf O O Hf Hf Hf O Hf O O O O O Hf O O Hf Hf O Hf O O O O Hf Hf O O Hf Hf O O O O Ta Ta P O O P O O O P O O O O O P P P O O O O O O", "tags": "0001001101111000001110110011010100000101011001001011111111001111100000001122122121212221211112212222221121111222212211221121211222112111121211121111111111111111111111111111", "positions_angstrom": [[3.497, 2.172, 6.13], [4.709, 10.22, 8.458], [0.591, 2.062, 8.492], [7.486, 2.586, 9.173], [2.102, 1.363, 6.141], [1.678, 7.81, 5.033], [0.63, 2.134, 10.105], [3.228, 3.617, 11.12], [9.574, 1.588, 8.149], [8.589, 0.438, 10.331], [7.013, 4.048, 9.59], [9.534, 5.215, 11.213], [5.761, 3.947, 10.594], [1.025, 2.388, 5.475], [9.637, 4.157, 6.224], [4.038, 8.484, 5.685], [7.383, 0.137, 8.1], [5.687, 0.768, 6.291], [4.812, 8.321, 10.529], [4.444, 4.644, 11.163], [10.359, 5.965, 10.023], [10.448, 8.305, 8.766], [4.617, 1.007, 9.431], [6.776, 7.652, 12.166], [1.365, 6.654, 7.413], [8.922, 6.267, 7.844], [8.344, 7.684, 10.089], [2.342, 7.847, 9.685], [2.509, 8.99, 5.791], [8.848, 9.243, 12.255], [2.26, 10.498, 5.265], [3.267, 1.149, 10.314], [4.19, 7.248, 8.061], [8.236, 1.189, 8.968], [9.948, 6.637, 5.498], [6.011, 10.142, 7.432], [7.526, 5.428, 5.804], [3.879, 7.354, 9.638], [5.747, 3.474, 6.205], [5.238, 9.794, 12.636], [4.978, 2.168, 6.745], [9.129, 6.442, 12.242], [10.321, 3.941, 11.855], [4.911, 2.234, 8.388], [9.001, 5.64, 6.352], [5.789, 6.174, 14.717], [5.216, 6.1, 6.165], [1.629, 1.094, 7.689], [0.348, 2.392, 11.687], [0.963, 3.523, 7.852], [5.316, 8.307, 12.067], [9.496, 7.045, 9.136], [5.706, 0.761, 12.157], [3.182, 2.096, 11.657], [8.324, 7.779, 11.723], [4.022, 5.906, 10.301], [4.318, 7.392, 12.982], [1.762, 2.019, 12.412], [6.573, 4.87, 8.258], [2.074, 9.091, 7.343], [7.254, 0.924, 12.62], [5.795, 0.851, 10.53], [9.809, 1.349, 12.373], [4.499, 1.778, 12.57], [8.623, 0.339, 11.931], [6.244, 4.941, 6.651], [4.938, 7.596, 6.693], [1.471, 7.997, 8.339], [6.199, 8.6, 6.965], [1.042, 6.544, 5.814], [1.518, 5.007, 5.53], [0.704, 3.779, 6.25], [8.742, 8.542, 20.456], [3.5, 1.9, 20.543], [5.2, 5.822, 22.802], [8.7, 3.299, 22.613], [5.234, 3.278, 20.523], [6.949, 4.707, 23.095], [6.945, 8.586, 24.548], [6.876, 7.821, 19.25], [5.2, 3.298, 22.611], [6.925, 4.412, 21.051], [1.699, 5.821, 22.804], [5.328, 4.624, 18.938], [3.449, 4.708, 23.094], [-0.052, -0.541, 23.08], [6.952, 6.147, 24.615], [6.691, 1.834, 20.824], [8.698, 0.578, 22.794], [3.217, 5.606, 17.017], [7.374, 6.069, 16.903], [9.095, 0.96, 15.487], [3.471, 4.459, 20.958], [3.447, 8.587, 24.552], [3.449, 6.146, 24.618], [-0.004, 4.503, 20.783], [5.196, 8.55, 22.599], [3.447, 3.333, 24.564], [8.699, 5.824, 22.793], [3.447, 0.891, 24.609], [8.699, 8.553, 22.597], [5.2, 7.296, 24.185], [3.502, 5.717, 19.113], [3.445, 9.646, 20.896], [1.699, 8.548, 22.598], [6.994, 4.178, 17.584], [8.576, 3.354, 20.424], [8.33, 3.315, 16.113], [7.521, 2.587, 18.71], [-0.052, 4.707, 23.093], [8.699, 7.295, 24.18], [-0.05, 3.333, 24.565], [-0.052, 0.89, 24.611], [1.708, 9.651, 19.1], [1.699, 7.296, 24.185], [1.698, 0.574, 22.793], [4.73, 4.977, 12.739], [3.398, 0.379, 19.109], [8.699, 2.04, 24.192], [5.198, 2.04, 24.191], [-0.139, 2.027, 20.352], [0.101, 0.394, 19.124], [6.948, 3.333, 24.567], [4.842, 1.206, 15.607], [1.697, 3.297, 22.609], [1.678, 6.681, 19.129], [2.273, 4.026, 18.882], [3.447, -0.542, 23.079], [-0.056, 6.146, 24.615], [5.198, 0.574, 22.796], [6.908, 0.66, 19.239], [1.761, 3.01, 20.525], [6.948, 0.891, 24.613], [1.724, 8.179, 20.526], [0.018, 9.692, 20.921], [4.697, 1.839, 18.125], [-0.198, 7.218, 20.739], [-0.053, 8.586, 24.551], [-0.216, 5.887, 19.126], [6.948, -0.539, 23.079], [6.932, 9.517, 21.044], [3.636, 7.095, 20.7], [5.168, 8.457, 20.457], [1.699, 2.04, 24.189], [8.18, 4.714, 10.472], [0.312, 2.86, 15.469], [8.681, -0.182, 19.476], [3.073, 2.833, 16.468], [7.552, 7.76, 17.415], [1.375, 3.19, 17.279], [4.347, 8.533, 17.105], [9.205, 7.599, 18.465], [7.561, 0.209, 17.277], [-0.991, 2.396, 16.116], [8.439, 8.883, 15.935], [5.253, -0.425, 19.242], [-0.409, -0.406, 17.287], [8.797, -0.239, 16.515], [3.246, 5.803, 14.519], [-0.464, 2.14, 17.579], [8.55, 4.812, 19.009], [1.734, 1.68, 18.6], [3.653, 7.792, 15.92], [4.65, 6.096, 13.815], [4.576, 2.265, 16.574], [2.704, 6.478, 15.874], [1.295, 6.82, 15.767], [0.378, 4.72, 17.51], [3.638, 9.839, 17.271], [4.255, 7.679, 18.405], [5.844, 8.574, 16.778], [5.503, 3.496, 16.461]]}, "run_times": ["melt and quench of 2 cells with the learned potential PET-MAD, 64 runs (172 atoms): 2,113 to 5,304 s each on 4 vCPUs (AMD EPYC, Intel Xeon).", "r²SCAN relaxation, 128 runs (172 atoms): 117 to 1,075 s each on 16 vCPUs (AMD EPYC, Intel Xeon).", "HSE06 single point, 4 runs (172 atoms): 440 to 732 s each on 16 vCPUs (AMD EPYC, Intel Xeon)."]}